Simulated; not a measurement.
{"film": "amorphous Ga–Zn oxide (Ga:Zn = 1:2)", "defect": "an oxygen vacancy", "method": "Plane-wave PAW DFT in VASP 6.6.1, with the potentials In_d, Ga_d_GW, Zn, O and H, at 450 eV, in a periodic amorphous cell of about 72 metal atoms, made self-consistent at the one k-point (¼, ¼, ¼). Each run begins with a rough one in PBEsol, which in a charged cell gives a BRMIX warning, as it starts from neutral atoms. Every run is a single point at a structure that r²SCAN relaxed in our DFT code, in a cell that a learned potential had quenched. A defect's structure is a minimum from a search about one site. It needn't be the lowest there, nor its charge the stable one. The cell has one defect for about 100 O, and a uniform background cancels any charge. Its O are matched to the perfect film's by the least movement, which also names any vacant site, and a distance from the defect is from the nearest of that site and its H. The O K edge is the absorption of X-rays by one O's 1s electron, in the dipole approximation, as the mean of three polarisations. The cell is made self-consistent, without spin, with a whole 1s electron or half of one taken from that O and from the cell, in the meta-GGA r²SCAN or LAK. With that density held, the empty levels are found at four special k-points. A line's energy is its level, plus the cost in total energy of the whole hole in the same functional, plus one constant for each method, which puts crystalline ZnO's highest peak at 537.6 eV, the median of seven published spectra, which span 1.1 eV. Lines are Gaussians, 1 eV wide at half height, and there are no vibrations or excitations of a second electron. Everything is for 528 to 548 eV. The edge is where the cross-section first reaches 0.25 Mb, the mean energy is weighted by it, and a peak is a maximum that stands out by 3% of the highest. An initial-state shift is the depth of r²SCAN's 1s level with no hole, less the mean in the perfect cell. For that, the levels of the half of the atoms that lie furthest from the defect are aligned with the perfect cell's. The O is the hydroxyl's, or at a vacancy the one within 4 Å whose level the vacancy changes most, up or down. It's compared with the O at the same site of the perfect film. A film's spectrum would be the mean over all its O. The initial-state shifts aren't corrected for the charged defect's periodic images or background. In, Ga and Zn count as bonded to O within 2.65, 2.35 and 2.5 Å, and to H within 2.45, 2.2 and 2.25, and H to O within 1.3.", "film's_making": "The film is modelled by 7 cubic, periodic and stoichiometric cells of 156 atoms, with no surface and no hydrogen of their own. A learned potential cooled each from a melt, at 30 K/ps from 1,900 to 700 K, at no pressure. Most compositions were cooled more slowly, but those like this one then tend to crystallise. 1 more of this film's cells was dropped for beginning to crystallise. r²SCAN relaxed the cells to zero pressure, though a cube keeps a shear stress of about 1 GPa, and aged them: it put a vacancy (neutral, and +2) or a proton at each O, or a hydride beside each metal atom, relaxed, undid that and relaxed again, and kept any form that was over 0.04 eV lower with no O–O or metal–metal bond. A wider search can still find lower ones. A sputtered or ALD film isn't made so, and its structure may differ.", "known_errors": "At three sites in r²SCAN with a whole hole, a 3×3×3 mesh in place of the four k-points changed the cross-section by 1% on average, and moved the edge and peaks by at most 0.1 eV, though a faint peak can come or go. No larger cell was tried, and no second code has repeated a spectrum.", "lab_check": "Six measured peaks of crystalline β-Ga₂O₃, In₂O₃ and Mg(OH)₂ were compared with our nearest ones. On the scale that we had fixed beforehand, from the highest peaks of ZnO and MgO, r²SCAN's with a whole hole were 1.0 eV off on average, or 30% of the peaks' spacing, which misses our bar of 15%. That matched different peaks of MgO, so after seeing the spectra we set the scale here on ZnO alone. On it the miss is 0.5 eV (15%) with a whole hole in either functional, which is no fresh test. Half a hole does as well on the oxides, but gives no separate first peak in the hydroxide. The heights weren't checked, and we found no measured spectrum of a film like these or of a defect.", "series": "O K edges: oxygen vacancies in amorphous Ga–Zn oxide (Ga:Zn = 1:2)", "cell": {"name": "cell 5, site 138", "atoms_with_no_defect": "Ga24 Zn48 O84", "side_Å": 12.67, "film's_density_g/cm³": 5.14}, "charge": "+2", "metals_about_the_vacant_site_in_the_perfect_film": "GaZn3", "atoms_within_4_Å_of_the_defect_or_described_below,_by_their_numbers_in_this_cell,_xyz_in_Å": "the vacant site: 0.00 0.00 0.00; Ga 2: -1.79 0.75 -0.83; O 112: -1.24 -0.85 -1.57; Zn 27: 2.19 0.05 -0.92; Zn 30: 0.41 1.99 1.28; O 75: 1.84 1.59 -0.03; O 122: -1.39 2.09 0.43; Zn 66: 0.09 -1.18 2.29; O 101: 0.51 0.67 2.77; O 150: 1.72 -0.68 -2.54; O 74: -3.28 0.00 0.00; Zn 36: -0.13 -1.33 -3.04; O 130: -1.56 -1.89 2.29; Zn 41: -2.88 -1.78 -0.98; O 115: 1.89 -1.65 2.56; O 141: -2.14 1.90 -2.23; O 145: 3.57 -0.96 -0.02; Zn 68: -2.76 1.78 1.90; O 105: 0.44 2.07 -3.19", "about_this_form": ["The film doesn't go back once this defect is undone, so its changes include a lasting rearrangement."], "O": "atom 75", "is": "the most changed O within 4 Å", "neighbours_(and_how_many_O_each_metal_has)": "Zn at 1.81 Å (3 O), Ga at 1.86 Å (4 O), Zn at 1.99 Å (4 O)", "from_the_defect_Å": 2.44, "in_the_perfect_film": "Ga at 1.89 Å (4 O), Ga at 1.90 Å (4 O), Zn at 1.97 Å (4 O)", "moved_from_there_Å": 0.94, "initial-state_shift_in_r²SCAN_eV": -0.46, "of_which_the_change_from_the_perfect_film_eV": -0.64, "absorption_in_the_perfect_film": {"cross-section_in_Mb_at_every_0.5_eV_from_528_eV": {"r²SCAN, whole hole": "0.00 0.00 0.00 0.00 0.00 0.00 0.00 0.02 0.08 0.24 0.45 0.70 1.02 1.16 1.14 1.17 1.12 0.97 0.85 0.80 0.68 0.55 0.56 0.59 0.52 0.44 0.46 0.49 0.48 0.45 0.47 0.43 0.37 0.35 0.33 0.30 0.31 0.34 0.35 0.35 0.35", "r²SCAN, half a hole": "0.00 0.00 0.00 0.00 0.00 0.00 0.02 0.06 0.15 0.25 0.36 0.55 0.78 0.91 1.02 1.21 1.28 1.25 1.20 1.08 0.84 0.74 0.79 0.75 0.62 0.58 0.63 0.63 0.58 0.60 0.60 0.52 0.48 0.44 0.37 0.36 0.38 0.40 0.40 0.40 0.40", "LAK, whole hole": "0.00 0.00 0.00 0.00 0.00 0.00 0.01 0.03 0.12 0.27 0.47 0.72 1.02 1.14 1.14 1.15 1.06 0.90 0.80 0.76 0.64 0.53 0.54 0.55 0.48 0.41 0.43 0.48 0.47 0.45 0.46 0.41 0.35 0.34 0.32 0.30 0.31 0.34 0.35 0.35 0.35"}, "peaks_in_eV_(and_Mb)": {"r²SCAN, whole hole": "535.6 (1.17), 539.4 (0.59), 541.6 (0.50)", "r²SCAN, half a hole": "535.9 (1.28), 539.1 (0.79), 541.2 (0.64)", "LAK, whole hole": "535.4 (1.16), 541.6 (0.48)"}, "edge_eV": {"r²SCAN, whole hole": 532.53, "r²SCAN, half a hole": 532.5, "LAK, whole hole": 532.43}, "mean_energy_eV": {"r²SCAN, whole hole": 538.63, "r²SCAN, half a hole": 538.99, "LAK, whole hole": 538.57}}, "absorption_with_the_defect": {"cross-section_in_Mb_at_every_0.5_eV_from_528_eV": {"r²SCAN, whole hole": "0.00 0.00 0.00 0.00 0.00 0.02 0.08 0.19 0.38 0.54 0.59 0.61 0.66 0.76 0.91 1.01 0.95 0.82 0.79 0.71 0.62 0.60 0.60 0.61 0.60 0.56 0.55 0.51 0.45 0.41 0.39 0.37 0.39 0.42 0.38 0.31 0.29 0.32 0.34 0.31 0.31", "r²SCAN, half a hole": "0.00 0.00 0.00 0.00 0.01 0.05 0.12 0.24 0.38 0.46 0.49 0.50 0.57 0.69 0.86 1.01 1.02 1.03 1.01 0.85 0.80 0.81 0.78 0.76 0.72 0.68 0.67 0.65 0.60 0.53 0.48 0.49 0.54 0.50 0.40 0.34 0.36 0.39 0.36 0.34 0.35", "LAK, whole hole": "0.00 0.00 0.00 0.00 0.01 0.04 0.12 0.28 0.47 0.53 0.52 0.58 0.68 0.81 0.94 0.97 0.86 0.77 0.74 0.65 0.60 0.58 0.58 0.60 0.57 0.53 0.52 0.49 0.44 0.39 0.37 0.36 0.38 0.40 0.35 0.30 0.30 0.33 0.32 0.29 0.30"}, "peaks_in_eV_(and_Mb)": {"r²SCAN, whole hole": "535.6 (1.01), 544.5 (0.42), 546.9 (0.34)", "r²SCAN, half a hole": "536.7 (1.04), 544.1 (0.54), 546.4 (0.39)", "LAK, whole hole": "535.3 (0.98), 544.4 (0.40), 546.6 (0.33)"}, "edge_eV": {"r²SCAN, whole hole": 531.68, "r²SCAN, half a hole": 531.52, "LAK, whole hole": 531.42}, "mean_energy_eV": {"r²SCAN, whole hole": 538.59, "r²SCAN, half a hole": 538.91, "LAK, whole hole": 538.45}}, "change_from_the_perfect_film_eV": {"edge": {"r²SCAN, whole hole": -0.85, "r²SCAN, half a hole": -0.98, "LAK, whole hole": -1.01}, "mean energy": {"r²SCAN, whole hole": -0.04, "r²SCAN, half a hole": -0.08, "LAK, whole hole": -0.12}}, "run_times": ["r²SCAN ground state, with core levels and field gradients, in VASP, 2 runs (155 to 156 atoms): 492 to 606 s each on 16 vCPUs (AMD EPYC, Intel Xeon).", "r²SCAN single point with a core hole, and its absorption at that density, in VASP, 2 runs (155 to 156 atoms): 1,343 to 2,684 s each on 16 vCPUs (AMD EPYC).", "r²SCAN single point with half a core hole, and its absorption at that density, in VASP, 2 runs (155 to 156 atoms): 1,476 to 1,979 s each on 16 vCPUs (AMD EPYC, Intel Xeon).", "LAK single point with a core hole, and its absorption at that density, in VASP, 2 runs (155 to 156 atoms): 1,193 to 1,633 s each on 16 vCPUs (AMD EPYC).", "LAK ground state, with core levels and field gradients, in VASP, 2 runs (155 to 156 atoms): 536 to 540 s each on 16 vCPUs (AMD EPYC)."]}